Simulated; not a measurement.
{"formula": "ScZrFe4", "space_group": "F-43m", "property": "optical response and colour of a metal", "method": {"name": "r²SCAN", "program": "dft", "known_error": "In our tests on 21 metals, its reflectance near 633 nm missed the measured one by 4 percentage points in the median, but by 19 to 28 in copper, TiN and AuAl₂, and in an earlier test by 38 in VN."}, "notes": ["The spectrum is that of independent particles, without local fields or spin–orbit coupling. The free electrons' damping isn't calculated, but taken as 0.1 eV. The transitions between bands are smeared by 0.1 eV, and their lifetimes, which would smooth peaks and dips, are left out.", "A reflectance is a flat surface's at normal incidence, and the colour is that of its mirror reflection in daylight. They and ε are means over polarisations. The film is free-standing and has that mean ε, and the sunlight is AM1.5G. The sphere is far smaller than the wavelength, and a value for a range is a mean over photon energy. The dip is the lowest clear local minimum from 390 to 750 nm, and its place is only rough.", "These are the figures of the magnetic order that is given, and can change much with that order. The plasma energy and colour can be far off if the moments are false.", "The lowest plasmon is taken as the first energy at which ε₁ rises through zero with an ε₂ under 2, or under 5 if that zero is sharp. The strongest peak of energy loss can lie far higher. Over 8 eV ε₁ often grazes zero, so the plasmon can be many eV wide, and another zero could have counted. Its energy hasn't been tested against measurement.", "The remaining notes are on the crystal's structure and ground state.", "r²SCAN can give a metal moments that are too large, or that the real one lacks, and can choose the wrong order."], "values": {"unscreened_plasma_energy_of_free_electrons_eV": 3.14, "lowest_plasmon_eV": 9.21, "interband_onset_eV": null, "reflectance_percent": {"450 nm": 54, "550 nm": 57, "633 nm": 62, "650 nm": 62}, "permittivity_at_633_nm": {"ε1": -3.5, "ε2": 30}, "dip_in_reflectance": {"wavelength_nm": 410, "reflectance_percent": 48}, "interband_ε2": {"0.5 eV": 37, "0.75 eV": 48, "1 eV": 57, "1.25 eV": 31, "1.5 eV": 30, "2 eV": 28, "3 eV": 14, "5 eV": 11}, "plasmonic_quality_−ε1/ε2_at_633_nm": 0.12, "colour_CIELAB": {"L*": 81, "a*": 2, "b*": 4, "C*": 5}, "sunlight_absorbed_by_an_opaque_piece_percent": 41, "daylight_through_a_10_nm_film_percent": 20, "absorption_of_a_small_sphere_in_water_um2_per_um3": {"400 to 700 nm": 14, "700 to 1350 nm": 3.9}, "mean_interband_ε2_from_800_to_2500_nm": 42}, "structure": {"cell": {"a": 7.07}, "sites": [["Sc", "4a", 0, 0, 0], ["Zr", "4c", 0.25, 0.25, 0.25], ["Fe", "16e", 0.6253, 0.6253, 0.6253]], "relaxed_in": "r²SCAN", "starting_structure": "a calculated one from the Materials Project"}, "ground_state": {"method": "r²SCAN", "program": "dft", "energy_above_hull_meV_per_atom": 0, "magnetic_order": "ferrimagnetic"}, "notes_on_the_results": {"notes": ["The mean ε₁ first rises through zero at 0.41 eV, but with an ε₂ of 51 that is too damped to count as a plasmon. The lowest zero that is sharp, or has little loss, is the plasmon at 9.21 eV.", "Up to 8 eV, the mean ε₂ of the transitions between bands has local peaks of 56 at 1.0 eV and 12 at 4.9 eV. It is already over 1 at 0.3 eV, the lowest energy that is looked at, so no onset is given. A clear window, in which it stays under 1 just above the plasmon, is looked for only where the plasmon lies under 5 eV.", "Between 0.5 and 5 eV, a small sphere of it in water absorbs with its most prominent peak at 4.53 eV, where its cross-section for each volume is 54 μm² per μm³ and ε is −2.3 + 8.7i. The sphere's plasmon needs ε₁ near −3.5 and a small ε₂."]}, "run_times": {"this_property": ["r²SCAN single point with independent-particle optics (6 atoms, 1,024 k-points, 58 empty bands, spin-polarised): 4.1 min on 4 vCPUs (AMD EPYC)."]}}